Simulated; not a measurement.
{"formula": "CoZr6Cl15", "space_group": "Im-3m", "property": "lattice thermal conductivity", "of": {"temperature_K": 300}, "method": {"name": "the phonons' Boltzmann equation with three-phonon, four-phonon and isotope scattering, and wave-like tunnelling between branches, on forces from r²SCAN", "program": "The DFT code, phono3py 4.13 and FourPhonon 1.3, with our own scripts for the force constants and the isotopes' scattering", "known_error": "In our test of r²SCAN near 300 K on 44 crystals that are bonded in three dimensions, it lay typically 13% above single crystals' measured values and 50% above polycrystals', and one in ten was off by a factor of 2. Our tests used an earlier version of our scripts."}, "notes": ["The crystal is taken as perfectly ordered, and any mixing of its elements on one kind of site, as in a solid solution, would usually lower the conductivity, and greatly if their masses differ widely.", "The conductivity is a mean over directions, for the perfect lattice as it is at 0 K, whether or not that survives to this temperature.", "The force constants were fitted to the forces in 32 randomly displaced supercells, with Born charges found by perturbation theory with r²SCAN.", "The strongest bonds set the cubic forces' share, which says little of a loosely held atom.", "The carriers' medians are weighted by the heat that each mode carries, and that of the free path needn't be the product of the other two. These medians follow whichever modes still carry the heat, so more scattering can raise them.", "Branches are counted from the lowest at each wavevector.", "The phonons' mesh has 343 wavevectors, and a listed mode's share of the heat is that of all its equivalent wavevectors together. The modes nearest Γ also stand for the longer waves that the mesh misses, so their shares, and those of the lowest frequencies, depend on the mesh.", "Tunnelling between branches is in the conductivity, and is left out of the shares of the heat and of the medians.", "An element's sites are numbered in the order in which the structure lists them.", "Wavevectors q are in the reciprocal axes of the conventional cell.", "The remaining notes are on the crystal's structure and ground state.", "The gap of a halide in r²SCAN is typically 25 to 35% too narrow, by our tests."], "structure": {"cell": {"a": 10.266}, "sites": [["Co", "2a", 0, 0, 0], ["Zr", "12e", 0.2392, 0, 0], ["Cl", "6b", 0, 0.5, 0.5], ["Cl", "24h", 0, 0.2476, 0.2476]], "relaxed_in": "r²SCAN", "starting_structure": "a calculated one from the Materials Project"}, "values": {"conductivity_W_per_m_K": 1.7, "isotopically_pure_conductivity_W_per_m_K": 1.7, "conductivity_in_100_nm_grains_W_per_m_K": 1.1, "frequency_below_which_heat_is_carried_in_100_nm_grains_cm-1": {"50%": 37, "90%": 167}, "percent_of_heat_by_the_lowest_three_branches_in_100_nm_grains": 71, "lattice_thermal_diffusivity_mm2_per_s": 1.1, "isochoric_heat_capacity_MJ_per_m3_K": 1.56, "heat_carriers": {"median_free_path_nm": 58, "median_speed_km_per_s": 2.1, "median_lifetime_ps": 23, "percent_of_heat_capacity_that_carries_half_the_heat": 0.51}, "frequency_below_which_heat_is_carried_cm-1": {"50%": 27, "90%": 153}, "percent_of_heat_by_frequency_cm-1": {"0 to 20": 23, "20 to 40": 47, "40 to 60": 16, "60 to 80": 0, "80 to 100": 1, "100 to 120": 1, "120 to 140": 2, "140 to 160": 1, "160 to 180": 6, "over 180": 3}, "percent_of_heat_by_branch": {"1": 31, "2": 25, "3": 26, "4": 1, "5": 1, "6": 2, "7 to 66": 14}, "modes_that_carry_the_most_heat": [{"branch": 3, "at": "q = (1/7, 1/7, 0)", "equivalent_wavevectors": 12, "frequency_cm-1": 26, "speed_km_per_s": 3.8, "lifetime_ps": 37, "percent_of_heat": 17.0}, {"branch": 2, "at": "q = (1/7, 1/7, 0)", "equivalent_wavevectors": 12, "frequency_cm-1": 19, "speed_km_per_s": 2.7, "lifetime_ps": 45, "percent_of_heat": 10.4}, {"branch": 1, "at": "q = (1/7, 1/7, 0)", "equivalent_wavevectors": 12, "frequency_cm-1": 14, "speed_km_per_s": 2.1, "lifetime_ps": 60, "percent_of_heat": 8.2}, {"branch": 1, "at": "q = (2/7, 1/7, 1/7)", "equivalent_wavevectors": 24, "frequency_cm-1": 27, "speed_km_per_s": 2.3, "lifetime_ps": 26, "percent_of_heat": 6.5}, {"branch": 3, "at": "q = (2/7, 1/7, 1/7)", "equivalent_wavevectors": 24, "frequency_cm-1": 43, "speed_km_per_s": 3.0, "lifetime_ps": 11, "percent_of_heat": 5.1}, {"branch": 1, "at": "q = (3/7, 1/7, 0)", "equivalent_wavevectors": 24, "frequency_cm-1": 30, "speed_km_per_s": 1.7, "lifetime_ps": 35, "percent_of_heat": 4.3}, {"branch": 2, "at": "q = (2/7, 1/7, 1/7)", "equivalent_wavevectors": 24, "frequency_cm-1": 28, "speed_km_per_s": 2.3, "lifetime_ps": 17, "percent_of_heat": 4.2}, {"branch": 1, "at": "q = (3/7, 2/7, 1/7)", "equivalent_wavevectors": 48, "frequency_cm-1": 37, "speed_km_per_s": 1.9, "lifetime_ps": 11, "percent_of_heat": 3.2}], "heat_capacity_weighted_anharmonic_linewidth_percent_of_frequency": 2.3, "cubic_forces_at_classical_thermal_displacements_percent_of_harmonic": 18, "four_phonon_percent_of_heat_carrying_phonons_scattering": 7, "tunnelling_percent_of_conductivity": 9}, "ground_state": {"method": "r²SCAN", "program": "dft", "energy_above_hull_meV_per_atom": 0, "magnetic_order": "none"}, "notes_on_the_results": {"notes": ["The isotopes' scattering is by Tamura's formula, with each atom's density of modes from our own sum over 15,151 wavevectors, in place of phono3py's widths. The Boltzmann equation's time includes two further solutions that were made as checks.", "The conductivity may not be converged, since the mesh of phonons has only 343 wavevectors.", "The conductivity would be 8% higher without four-phonon scattering, and 1% higher in the relaxation-time approximation.", "Our own correction for the longest sound waves, which phono3py's mesh samples poorly, gives 17% of the conductivity.", "The grains' walls are taken to scatter every phonon. The conductivity in grains includes 0.14 W/(m K) of tunnelling, which was calculated again with the walls' scattering added to the modes' widths.", "Tunnelling isn't calculated again for the mean values without four-phonon scattering and with one isotope of each element, but is held at 0.14 W/(m K).", "By the fitted force constants, the lowest optical mode at Γ is 58 cm⁻¹, with 62% of its kinetic energy on Cl (62% on Cl2) and 38% on Zr; and the lowest mode of the waves that double the cell, at N, is 39 cm⁻¹, moving the atoms mostly across the wavevector, with 54% of its kinetic energy on Zr and 40% on Cl (36% on Cl2). Under 40 cm⁻¹ the fit can be off by tens of cm⁻¹, and can hide a weak instability. A mode can be low because its atoms are heavy, so these shares needn't show which atom is held most loosely.", "A separate calculation of its harmonic spectrum, by frozen waves, found no imaginary mode at its own wavevectors."]}, "run_times": {"this_property": ["Drawing of randomly displaced supercells: 1 s on 4 vCPUs (Intel Xeon).", "r²SCAN single point, 36 runs: from 13 s (66 atoms, 4 k-points) to 1.8 min (110 atoms, 12 k-points) on 16 vCPUs (AMD EPYC), summing to 17 min.", "r²SCAN DFPT permittivity and Born charges with their ground state (22 atoms, 4×4×4 k-mesh, further k-points of its own for the field's response): 20 s on 16 vCPUs (AMD EPYC).", "phono3py and FourPhonon, phonon Boltzmann transport with three-phonon scattering and randomly sampled four-phonon processes, after a fit of force constants to given forces (22 atoms, 343 three-phonon q-points): 3.1 min on 16 vCPUs (Intel Xeon).", "Together these used 5.5 vCPU-hours."]}}